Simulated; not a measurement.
{"formula": "Cs7NaSi8", "space_group": "Pa-3", "property": "spin–orbit splittings at the band edges", "method": {"name": "r²SCAN with spin–orbit coupling", "program": "dft", "known_error": "In our tests on 11 semiconductors with no atom heavier than tellurium, r²SCAN's split-off energies were typically 5% under the measured ones (in Carrier and Wei, arXiv:cond-mat/0403409), while its gaps are usually too narrow, and its spin splittings have had only one test against measurement (Sakano et al., arXiv:1205.3005)."}, "notes": ["The bands, and so the gap, were made self-consistent with spin–orbit coupling, with no atom moved.", "The crystal has an inversion, which with time reversal keeps every level twofold, so no band's spins are split.", "The remaining notes are on the crystal's structure and ground state.", "The gap in r²SCAN is typically 20 to 30% too narrow, by our tests."], "structure": {"cell": {"a": 13.559}, "sites": [["Cs", "4a", 0, 0, 0], ["Cs", "24d", 0.0435, 0.2262, 0.3119], ["Na", "4b", 0.5, 0.5, 0.5], ["Si", "8c", 0.3066, 0.3066, 0.3066], ["Si", "24d", 0.0619, 0.6962, 0.9238]], "relaxed_in": "r²SCAN", "starting_structure": "a calculated one from the Materials Project"}, "values": {"r²SCAN_gap_without_the_coupling_eV": 1.9, "r²SCAN_gap_with_the_coupling_eV": 1.89, "valence_top_at": "Γ", "conduction_bottom_at": "R", "valence_spin_splitting_meV": 0, "valence_spin_splitting_coefficient_α_eV_Å": 0, "conduction_spin_splitting_meV": 0, "conduction_spin_splitting_coefficient_α_eV_Å": 0}, "ground_state": {"method": "r²SCAN", "program": "dft", "energy_above_hull_meV_per_atom": 0, "magnetic_order": "none"}, "notes_on_the_results": {"notes": ["Without the coupling, neither edge is a threefold level that lies clear of the other bands, so no split-off energy is given."]}, "run_times": {"this_property": ["r²SCAN+SOC single point with band energies (64 atoms, 4 k-points, with a search for the band edges over many further k-points): 1.7 min on 16 vCPUs (AMD EPYC)."]}}